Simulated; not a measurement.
{"formula": "K2VCl6", "space_group": "Pnnm", "property": "relaxed structure and formation energy", "method": {"name": "r²SCAN+U+rVV10 (U = 1 eV on V)", "program": "dft", "known_error": "On oxides and halides with a U in our tests, it missed measured formation enthalpies by 0.03 eV per atom and volumes by 2% on average. Its competing phases and elements may have used any of our builds. Put on one zero, their energies agreed within 0.13 meV per atom in nine of ten, but about one magnetic run in fifty ended in another state."}, "notes": ["A learned potential took the relaxation's first steps, and DFT finished it. No distortion of lower symmetry was looked for, except any that an order of spins or orbitals brings, so the crystal may be unstable against one.", "The hull is built from a list of measured and predicted phases of these elements, in the same method. Most of those were relaxed by a learned potential and then loosely by DFT, which in a few left the potential's cell as it was.", "The energies of the metals with a U, and of O₂, F₂ and Cl₂, each have a shift that is fitted to measured formation enthalpies.", "A label such as Cl1 counts that element's sites, in the structure's order.", "The crystal's structure is within 0.1 Å of space group P4/mnc.", "The formation energy is relative to bcc K, V's fitted energy and Cl₂'s fitted energy.", "In our tests on five chlorides and bromides, the gap in r²SCAN with a U was up to 1.5 eV too narrow.", "r²SCAN+U+rVV10 can choose the wrong magnetic order, or give one to a crystal that really has none.", "A U can give moments to a compound with one d electron that really has none, as it does the metal SrVO₃, and VO₂, whose ions really pair.", "With a U, an order of the d orbitals can distort a crystal far more than it really does."], "caution": "Some of these results are doubtful; see the notes after them.", "values": {"formation_energy_eV_per_atom": -1.754, "energy_above_hull_meV_per_atom": 0, "band_gap_eV": 0.94, "gap_is_direct": true, "least_direct_gap_eV": 0.94, "density_g_per_cm3": 2.54, "volume_Å3_per_atom": 24.85, "magnetic_order": "ferromagnetic", "kind_of_order_is_decided_in_this_method": false, "net_moment_μB_per_formula_unit": 1.0, "dimensions_of_bonding": 3, "is_polar": false, "nearest_neighbours_Å": {"V–Cl": 2.3, "K–Cl": 3.25}, "neighbours": {"K": "12 Cl at 3.25 to 3.66 Å [KCl₁₂ cuboctahedron]", "V": "6 Cl (4 at 2.30 and 2 at 2.34 Å) [VCl₆ octahedron]", "Cl1": "1 V at 2.34 Å and 4 K (2 at 3.33 and 2 at 3.36 Å)", "Cl2": "1 V at 2.30 Å and 4 K (2 at 3.25 and 2 at 3.66 Å)", "Cl3": "1 V at 2.30 Å and 4 K (2 at 3.25 and 2 at 3.65 Å)"}, "lowest_mixture_of_other_formulas": [{"formula": "K3VCl6", "space_group": "P2_1/c", "share_of_atoms": 0.635, "formation_energy_eV_per_atom": -1.991, "structure_is_by_analogy": true}, {"formula": "VCl4", "space_group": "P2/m", "share_of_atoms": 0.238, "formation_energy_eV_per_atom": -1.225, "structure_is_by_analogy": true}, {"formula": "KCl3", "space_group": "Pnma", "share_of_atoms": 0.127, "formation_energy_eV_per_atom": -1.197, "structure_is_from": "our own calculations"}], "energy_above_that_mixture_meV_per_atom": -46}, "structure": {"cell": {"a": 6.657, "b": 6.703, "c": 10.026}, "sites": [["K", "4e", 0, 0, 0.2496], ["V", "2c", 0, 0.5, 0], ["Cl", "4f", 0, 0.5, 0.2336], ["Cl", "4g", 0.2099, 0.2271, 0], ["Cl", "4g", 0.2727, 0.7108, 0]], "relaxed_in": "r²SCAN+U+rVV10 (U = 1 eV on V)", "before_relaxation": {"source": "a guess, made by putting other elements into another crystal's structure, and relaxing or resizing it with learned potentials", "space_group": "P4/mnc", "cell": {"a": 6.757, "c": 10.263}, "sites": [["K", "4d", 0, 0.5, 0.25], ["V", "2a", 0, 0, 0], ["Cl", "4e", 0, 0, 0.2287], ["Cl", "8h", 0.1928, 0.2809, 0]]}}, "notes_on_the_results": {"notes": ["The lowest orders that were compared lie within 1 meV per magnetic atom of each other, so in this method the crystal would order only below about 10 K, if at all, unless other pairs of spins couple more strongly.", "The crystal's relaxation began in space group P4/mnc with 18 atoms in the primitive cell, and didn't keep that symmetry.", "Another structure of this formula, one from the Materials Project in space group I4/mmm, lies 1 meV per atom above the crystal, which counts as a tie, and has nearly the same volume.", "The magnetic order is undecided, since the lowest states are too close to rank with confidence.", "The gap depends on the order: in r²SCAN+U+rVV10 and on the same k-points, another state, with opposed spins and no net moment, has a gap that is 0.27 eV wider.", "Occupations of the d shells' natural orbitals, out of 1 for each spin, with U = 1 eV on V: V, majority 0.99, 0.43, 0.40, 0.20 × 2 and minority 0.36, 0.34, 0.16, 0.15, 0.11.", "The electrons with a U may settle in several states, and this is the lowest that a search found in this cell. The orbitals with a U have less symmetry than the starting structure, and the atoms were free to follow.", "The band gap is direct, at Γ. Both edges of the gap belong to the majority spin."]}, "run_times": {"relaxation_and_ground_state": ["The learned potential PET-OMat, first guess at the structure, which DFT may not use (18 atoms): 8 s on 4 vCPUs (Intel Xeon).", "r²SCAN+U+rVV10 single point (18 atoms, 36 k-points, spin-polarised): 34 s on 4 vCPUs (AMD EPYC).", "r²SCAN+U+rVV10 search for the lowest filling of the orbitals, 3 runs (18 atoms, 8 k-points, spin-polarised, light settings): 18 s to 3.9 min each on 4 vCPUs (AMD EPYC), summing to 5.9 min.", "r²SCAN+U+rVV10 single point, 11 runs (18 atoms): from 7 s (24 k-points, light settings) to 24 s (32 k-points, spin-polarised, light settings) on 4 vCPUs (AMD EPYC), summing to 2.6 min.", "r²SCAN+U+rVV10 single point, 7 runs (spin-polarised): from 6 s (18 atoms, 24 k-points, light settings) to 92 s (36 atoms, 48 k-points) on 16 vCPUs, summing to 2.8 min.", "r²SCAN+U+rVV10 relaxation, 6 runs (spin-polarised): from 14 s (18 atoms, 36 k-points, 2 steps) to 70 s (18 atoms, 96 k-points, 2 steps) on 16 vCPUs, summing to 3.7 min.", "r²SCAN+U+rVV10 single point with band energies, 2 runs (18 atoms, 96 k-points, spin-polarised): 10 s (bands at 4 k-points) and 29 s (bands at 72 k-points) on 16 vCPUs (AMD EPYC).", "Together these used 2.5 vCPU-hours."]}}